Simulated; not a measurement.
{"formula": "PbFeO(BO3)", "space_group": "Pnma", "property": "relaxed structure and ground state", "method": {"name": "r²SCAN", "program": "dft", "spin_orbit_shift_from": {"band gap": "r²SCAN+SOC", "formation energy": "r²SCAN+SOC"}, "in_general": "The crystal is relaxed with density functional theory in a plane-wave PAW code, using r²SCAN, a meta-GGA functional, with spin. DFT starts from a learned potential's guess (PET-MAD or PET-OMat) where that lies near the starting structure, and from the starting structure too where the guess goes far. A few collinear magnetic orders are tried wherever a moment survives, and the relaxation keeps the starting symmetry unless such an order lowers it. All this is at 0 K, for perfectly ordered crystals, without zero-point energy, spin–orbit coupling, a Hubbard U or long-range dispersion forces."}, "structure": {"cell": {"a": 7.074, "b": 5.977, "c": 8.37}, "sites": [["Pb", "4c", 0.0672, 0.25, 0.3563], ["Fe", "4a", 0, 0, 0], ["B", "4c", 0.2802, 0.25, 0.7667], ["O", "4c", 0.1831, 0.25, 0.9092], ["O", "4c", 0.3977, 0.25, 0.3853], ["O", "8d", 0.169, 0.5501, 0.1955]], "relaxed_in": "r²SCAN", "starting_structure": "a measured one from the Crystallography Open Database", "before_relaxation": {"space_group": "Pnma", "cell": {"a": 7.009, "b": 5.941, "c": 8.334}, "sites": [["Pb", "4c", 0.0562, 0.25, 0.357], ["Fe", "4a", 0, 0, 0], ["B", "4c", 0.28, 0.25, 0.7657], ["O", "4c", 0.182, 0.25, 0.9106], ["O", "4c", 0.3929, 0.25, 0.3845], ["O", "8d", 0.1697, 0.5494, 0.195]]}}, "values": {"volume_Å3_per_atom": 12.64, "density_g_per_cm3": 6.34, "formation_energy_eV_per_atom": -1.914, "cohesive_energy_eV_per_atom": 5.49, "band_gap_eV": 1.57, "least_direct_gap_eV": 1.59, "formation_energy_with_spin_orbit_eV_per_atom": -1.874, "band_gap_with_spin_orbit_eV": 1.57, "magnetic_order": "antiferromagnetic", "net_spin_moment_μB_per_formula_unit": 0.0, "largest_atomic_spin_moment_μB": 3.83}, "measured": ["Measured at an unlisted temperature: a = 7.009 Å, b = 5.941 Å and c = 8.334 Å (Park et al., Chemistry of Materials, 2003; COD 4000265). The relaxed volume is 2.0% larger. In the measured cell, the relaxed fractional coordinates put every atom within 0.08 Å of its measured place."], "notes_on_the_results": {"notes": ["Relaxed PbFeO(BO₃): space group Pnma, 28 atoms in the primitive cell, 12.64 Å³ per atom, 6.34 g/cm³", "Neighbours: Pb has 4 O (2 at 2.35 and 2 at 2.36 Å) [PbO₄, all to one side, with angles of 70, 76, 99 and 127°]. Fe has 6 O (2 at 1.92, 2 at 2.05 and 2 at 2.12 Å) [FeO₆ octahedron, uneven bonds, angles 82 to 98°]. B has 3 O at 1.38 Å. O1 has 1 B at 1.38 Å and 2 Fe at 2.12 Å. O2 has 2 Fe at 1.92 Å (102° apart) and 2 Pb at 2.35 Å. O3 has 1 B at 1.38 Å, 1 Fe at 2.05 Å (B–O–Fe 128°) and 1 Pb at 2.36 Å. The shortest Fe–Fe distance is 2.99 Å, Pb–Fe 3.37 Å and Pb–Pb 3.95 Å.", "Formation energy: −1.914 eV per atom, from fcc Pb (space group Fm-3m), ferromagnetic bcc Fe (space group Im-3m), α-rhombohedral B (space group R-3m) and O₂ molecules.", "Magnetism: antiferromagnetic, with no net moment. Spins are opposed in all of the Fe–Fe pairs at 2.99 Å. The spins form alternating (010) layers, 3.0 Å apart. The moments within atomic spheres, whose radii are about 0.4 of each atom's shortest bond and so grow with it, are Fe ±3.83, O3 ±0.06 μB.", "This is the lowest state found from 15 collinear starts. On the structure relaxed from parallel spins, rougher runs with fewer k-points give the states these energies in meV per Fe, by the share of Fe–Fe pairs that are opposed: this order (all at 2.99 Å, none at 5.48 Å and none at 7.10 Å), −70; all at 2.99 Å, half at 5.48 Å and none at 7.10 Å, −60; all at 2.99 Å, half at 5.48 Å and all at 7.10 Å, −60; all at 2.99 Å, all at 5.48 Å and none at 7.10 Å, −50; parallel, 0. With each relaxed and with the full k-points, this state lies 76 meV per Fe below parallel spins. The list leaves out further states, from −43 up.", "Band gap (r²SCAN): 1.57 eV, indirect, from the zone-boundary point k = (0.5, 0.5, 0.5) to the zone-boundary point k = (0, 0.5, 0). The least direct gap is 1.59 eV, at the zone-boundary point k = (0, 0.5, 0). Here k is in the reciprocal axes of the conventional cell.", "Band gap in r²SCAN, with spin–orbit coupling: 1.57 eV, against 1.57 eV without it.", "Spin moments in μB with the coupling (and without it, on the same k-mesh), given without their signs, and started from the ground state's own along c: Fe 3.82 (3.83). Orbital moments aren't counted.", "In r²SCAN the coupling raises the formation energy by 0.040 eV per atom, to −1.874."]}, "run_times": {"this_calculation": ["The learned potential PET-OMat, first guess at the structure, which DFT may not use (28 atoms): 12 s on 4 vCPUs (Intel Xeon).", "r²SCAN single point, 9 runs (28 atoms): from 9 s (24 k-points, light settings) to 31 s (24 k-points, spin-polarised) on 4 vCPUs (AMD EPYC), summing to 2.7 min.", "r²SCAN single point, 12 runs (spin-polarised): from 6 s (28 atoms, 24 k-points, light settings) to 36 s (56 atoms, 12 k-points, light settings) on 16 vCPUs (AMD EPYC), summing to 2.9 min.", "r²SCAN relaxation, 2 runs (28 atoms, 36 k-points, spin-polarised, 7 steps): 13 to 14 s each on 16 vCPUs (AMD EPYC).", "r²SCAN single point with band energies, 3 runs (28 atoms, 120 k-points, spin-polarised): from 21 s (bands at 10 k-points) to 28 s (bands at 46 k-points) on 16 vCPUs (AMD EPYC), summing to 77 s.", "r²SCAN+SOC single point with band energies (28 atoms, 24 k-points, bands at 12 k-points): 2.2 min on 16 vCPUs (AMD EPYC).", "Together these used 2.0 vCPU-hours."]}}